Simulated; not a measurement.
{"formula": "V2O3(SeO4)2", "space_group": "C2/c", "property": "point defect", "of": {"defect": "F on O's site", "site": ["O", "8f", 0.1514, 0.1157, 0.9113]}, "method": {"name": "r²SCAN supercell at one k-point, searched from several starting structures in PBEsol, corrected for its size, and set against HSE06's band edges", "program": "VASP 6.6.1, with our DFT code for the band edges and the permittivity, and pydefect 0.10.1 for the correction"}, "notes": ["Each charge's spin was chosen at a k-point that splits degenerate levels, and in PBEsol unless another came close there, so a higher one may be the true one. Only the nearest neighbours are listed, so longer bonds may be left out. In such a compound of V, HSE06's gap may be too wide as well as too narrow, and the levels' depths err with it. The edges' error also passes into the formation energies of charged states, and of those with a shallow or localised carrier.", "The remaining notes are on the crystal's structure and ground state.", "In our tests on thirteen oxides of pentavalent V, the gap in r²SCAN was from 13% narrower than the measured one to 30% wider, and more often wider."], "caution": "Some of these results are doubtful; see the notes after them.", "structure": {"cell": {"a": 15.398, "b": 5.567, "c": 9.815, "beta": 111.54}, "sites": [["V", "8f", 0.1214, 0.0863, 0.2933], ["Se", "8f", 0.1467, 0.3647, 0.5995], ["O", "4e", 0, 0.1123, 0.25], ["O", "8f", 0.0909, 0.4059, 0.1254], ["O", "8f", 0.0956, 0.1095, 0.6181], ["O", "8f", 0.1474, 0.3634, 0.4306], ["O", "8f", 0.1514, 0.1157, 0.9113], ["O", "8f", 0.2445, 0.151, 0.2805]], "relaxed_in": "r²SCAN", "starting_structure": "a calculated one from the Materials Project"}, "values": {"host_band_gap_eV": 3.74, "stable_charges": [1, 0], "further_charges_may_be_stable": true, "transition_levels": [{"charges": "+1/0", "above_valence_band_eV": 2.42, "below_conduction_band_eV": 1.31}], "formation_energy_with_fermi_level_at_valence_band_top_eV": {"+1": -1.86, "0": 0.56}, "formation_energy_with_fermi_level_in_mid_gap_eV": 0.01, "growth_for_these_energies": {"chemical_potentials_from_elements_at_0_K_eV": {"F": -1.85, "O": 0.0}, "in_equilibrium_with": ["the phases into which the crystal would decompose, in its place", "solid V₂O₃(SeO₃)₂ from the Materials Project", "solid V₂O₃F₄ from our own calculations", "solid (VO)₂(SeO₃)₃ from the Materials Project"]}, "unpaired_electrons": {"+1": 0, "0": 1}, "capture_of_a_carrier": {"charge_before": 0, "captures": "hole", "zero_phonon_line_eV": 2.42, "relaxation_energy_eV": 0.74, "mean_phonon_energy_meV": 89, "huang_rhys_factor": 8.4, "classical_barrier_to_nonradiative_capture_eV": 0.96, "emission_peak_if_radiative_eV": 1.68, "emission_width_at_300_K_eV": 0.62}}, "ground_state": {"method": "r²SCAN", "program": "our DFT code", "energy_above_hull_meV_per_atom": 28, "magnetic_order": "none"}, "notes_on_the_results": {"notes": ["Charges from +1 to −1 were calculated, in a supercell of 90 atoms whose images lie 9.8 Å apart. There, at one mean-value k-point, away from Γ, VASP relaxed twelve defect structures with PBEsol, and then, with r²SCAN, the best at each charge that the defect held. A relaxation stops, often at its first step in the second functional, once it is predicted to gain under 4 meV more in the first or 8 meV in the second, and that gain is counted. One that runs out of steps may have up to 50 meV left. The size correction (after Kumagai and Oba) uses a static permittivity of 7.6 to 17.9 by axis. Of three sites it is on the one that is lowest at a charge of +1, by 0.52 and 0.57 eV in PBEsol. Its other charges were started only there, and on another site its levels may differ. Of the six sites that O has, only three were calculated.", "Aligned by the mean electrostatic potential, HSE06's valence-band top lies 0.77 eV below r²SCAN's, and its conduction-band bottom 0.55 eV above r²SCAN's, whose gap is 2.41 eV with the supercell's settings. Unless it is said below, a deep level stays put while those edges move, so its depth changes by that edge's shift.", "At a charge of +1, it has 1 V at 1.74 Å, where O had 1 V at 1.56 Å. At a charge of 0, with one unpaired electron and 83% of the atoms' spin on one V, it has 1 V at 1.77 Å, where O had 1 V at 1.56 Å. At a charge of −1, with two unpaired electrons and 72% of the atoms' spin on two V, it has 1 V at 1.80 Å, where O had 1 V at 1.56 Å.", "By these energies the crystal can't form from O₂ at 1000 K and 1 bar (−1.10 eV for O), so, of the growths that its competing phases allow, the one that needs the least of that gas is taken, whether or not it is the best. These energies put the crystal 24 meV per atom above its competing phases of other formulas, which is within the functional's error, so it is taken as level with them, which narrows the chemical potentials' range or fixes them.", "At a charge of 0 the defect can capture a hole from the valence-band top, which frees 2.42 eV. The atoms then move, by 1.6 amu^½ Å in mass-weighted distance, and give 0.74 eV to phonons, so the emission peaks at 1.68 eV. Of that relaxation, 0.29 eV is the correction for the cell's size, mostly for the ions' polarisation beyond it. The motion and its forces are only those within the cell. By the forces that set off that motion, the phonons' mean energy is 89 meV, and so the Huang–Rhys factor is 8.4. That makes the band 0.60 eV wide at half its height in the cold, and 0.62 eV at 300 K. The two states' parabolas cross 0.96 eV up, which is the classical barrier to capture without light. Any error in HSE06's gap passes into these energies. Stiff modes rule the phonons' mean energy, so the Huang–Rhys factor is a lower bound. The hole is taken from its band's edge, though by this method it first traps itself in this crystal, by 0.67 eV, which would lower the zero-phonon line by as much. In our tests in GaN, this method's emission peaks were 0.15 to 0.9 eV too low.", "At a charge of −1, but for the move of the conduction-band bottom to HSE06's, electrons are bound hardly more deeply than in the perfect crystal, if at all, and may lie on the host. So that charge isn't counted. Whether a charge more negative than 0 is stable isn't known, since that turns on an energy that this method can't give.", "These numbers aren't settled, and are only for information. With the Fermi level at the valence-band top, the formation energy came out at 3.65 eV at a charge of −1. Counted from the valence-band top, the runs put the level (0/−1) at 3.08 eV.", "With the Fermi level less than 1.86 eV above the valence-band top its energy is below zero, so it would form until it had pushed the Fermi level back."], "on_the_method": {"known_error": "Twenty donors' levels were 0.15 eV from measured ones on average, but the seven deeper than 0.1 eV were 0.4 off and the worst 1.4; formation energies were 0.5 eV off for Schottky and Frenkel pairs, nearly all in halides, and a like calculation of neutral oxygen vacancies was 0.8 eV off."}}, "run_times": {"this_property": ["Our DFT code, r²SCAN single point (30 atoms, 30 k-points): 16 s on 4 vCPUs (Intel Xeon Platinum 8488C).", "Our DFT code, HSE06 single point with band energies (30 atoms, 30 k-points, bands at 2 k-points): 4.3 min on 16 vCPUs (AMD EPYC).", "Our DFT code, r²SCAN single point with band energies (30 atoms, 60 k-points, bands at 4 k-points): 10 s on 16 vCPUs (AMD EPYC).", "Our DFT code, r²SCAN DFPT Γ-point phonons, permittivity and Born charges with their ground state (30 atoms, 36 k-points, further k-points of its own for the field's response): 6 s on one H100 GPU.", "pydefect, finite-size charge corrections, 14 runs: 2 to 3 s each on 4 vCPUs, summing to 32 s.", "Its runs, timed or not, include those on the perfect crystal, and any on an element, but not those behind its hull of competing phases."]}}